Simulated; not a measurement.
{"formula": "Rb2CePuSe4", "space_group": "P2/m", "property": "relaxed structure and formation energy", "method": {"name": "r²SCAN+rVV10", "program": "dft", "known_error": "On compounds of Pa to Cm in our tests, with or without rVV10, it missed over 50 measured formation enthalpies by 0.07 to 0.08 eV per atom and 147 volumes by 2.2% on average."}, "notes": ["A learned potential took the relaxation's first steps, and DFT finished it. No distortion of lower symmetry was looked for, except any that an order of spins or orbitals brings, so the crystal may be unstable against one.", "The hull is built from a list of measured and predicted phases of these elements, in the same method. Most of those were relaxed by a learned potential and then loosely by DFT, which in a few left the potential's cell as it was.", "In our tests the cohesive energies of Th to Cm missed by up to 1 eV per atom.", "The density takes Pu's mass number as 244.", "A label such as Rb1 counts that element's sites, in the structure's order.", "The formation energy is relative to bcc Rb, fcc Ce, distorted δ-Pu (not its usual form, antiferromagnetic in r²SCAN+rVV10, unlike the real metal) and trigonal Se.", "Our list of phases has no other structure of this formula, so none was compared.", "r²SCAN leaves the 4f electron of trivalent Ce at the Fermi level, which can make an insulator a metal. A partly filled 4f shell has several states in r²SCAN, and a calculation can end in one that is up to 0.1 eV per atom above the lowest.", "A partly filled 5f shell has several states in r²SCAN, and a calculation can end in one that is up to 0.1 eV per atom above the lowest, with another gap and another ranking of the magnetic orders.", "The moments on plutonium are the spins alone, without the orbital moment, which opposes the spin and is usually as large or larger. The real moments on plutonium, and their order, may be quite different, or they may vanish. With five 5f electrons plutonium's real moment is about 1 μB at most, and with six it is zero, so a larger spin here doesn't mean a larger real moment.", "Plutonium has no stable isotope, so this crystal is radioactive.", "r²SCAN+rVV10 can choose the wrong magnetic order, or give one to a crystal that really has none.", "The moment on Ce is the spin alone, without the orbital moment, which opposes the spin and is usually larger."], "caution": "Some of these results are doubtful; see the notes after them.", "values": {"formation_energy_eV_per_atom": -1.921, "energy_above_hull_meV_per_atom": 0, "cohesive_energy_eV_per_atom": 4.49, "band_gap_eV": 0.35, "gap_is_direct": true, "least_direct_gap_eV": 0.35, "density_g_per_cm3": 5.59, "volume_Å3_per_atom": 32.32, "magnetic_order": "ferromagnetic", "kind_of_order_is_decided_in_this_method": false, "net_moment_μB_per_formula_unit": 6.0, "dimensions_of_bonding": 3, "is_polar": false, "nearest_neighbours_Å": {"Pu–Se": 2.95, "Ce–Se": 2.99, "Rb–Se": 3.42}, "neighbours": {"Rb1": "6 Se at 3.46 Å [RbSe₆ octahedron, angles 78 to 102°]", "Rb2": "6 Se (4 at 3.42 and 2 at 3.44 Å) [RbSe₆ octahedron, angles 78 to 102°]", "Ce": "6 Se at 2.99 Å [CeSe₆ octahedron, angles 85 to 95°]", "Pu": "6 Se (4 at 2.95 and 2 at 2.96 Å) [PuSe₆ octahedron, angles 85 to 95°]", "Se1": "1 Pu at 2.96 Å, 2 Ce at 2.99 Å and 3 Rb (2 at 3.42 and 1 at 3.46 Å)", "Se2": "2 Pu at 2.95 Å, 1 Ce at 2.99 Å and 3 Rb (1 at 3.44 and 2 at 3.46 Å)"}, "lowest_mixture_of_other_formulas": [{"formula": "RbCeSe2", "space_group": "R-3m", "share_of_atoms": 0.5, "formation_energy_eV_per_atom": -2.017, "structure_is_from": "the Materials Project"}, {"formula": "RbPuSe2", "space_group": "R-3m", "share_of_atoms": 0.5, "formation_energy_eV_per_atom": -1.82, "structure_is_by_analogy": true}], "energy_above_that_mixture_meV_per_atom": -2}, "structure": {"cell": {"a": 7.565, "b": 4.348, "c": 8.256, "beta": 107.78}, "sites": [["Rb", "1a", 0, 0, 0], ["Rb", "1e", 0.5, 0.5, 0], ["Ce", "1f", 0, 0.5, 0.5], ["Pu", "1g", 0.5, 0, 0.5], ["Se", "2m", 0.2373, 0, 0.7025], ["Se", "2n", 0.2701, 0.5, 0.3003]], "relaxed_in": "r²SCAN+rVV10", "before_relaxation": {"source": "a calculated one from the Alexandria database", "space_group": "P2/m", "cell": {"a": 7.556, "b": 4.363, "c": 8.362, "beta": 107.55}, "sites": [["Rb", "1a", 0, 0, 0], ["Rb", "1e", 0.5, 0.5, 0], ["Ce", "1f", 0, 0.5, 0.5], ["Pu", "1g", 0.5, 0, 0.5], ["Se", "2m", 0.2328, 0, 0.6979], ["Se", "2n", 0.269, 0.5, 0.3046]]}}, "notes_on_the_results": {"notes": ["Through its 6 Se, Ce shares edges with 2 Ce and 4 Pu. Through its 6 Se, Pu shares edges with 4 Ce and 2 Pu. That count leaves out Rb.", "The magnetic order is undecided, since the states that were compared may fill their orbitals differently.", "The band gap is direct, at the zone-boundary point k = (0, 0.5, 0). Both edges of the gap belong to the majority spin. r²SCAN puts the filled 5f levels of plutonium too high and the empty ones too low, so the real gap may be much wider than r²SCAN's. Here k is in the reciprocal axes of the conventional cell.", "A further run with spin–orbit coupling isn't counted, since we couldn't show that it has the same state of the electrons.", "The electrons can settle in several states here, whose bands differ. The runs for the bands were checked against the state that gives the energy, by their energy and their gap on its k-mesh.", "A further start on the same structure and k-points, with the DFT code's light search for a lower state, ended at the same energy. That search tries few states, and is no full test of this one's stability, so there may be a lower one, with other bands."]}, "run_times": {"relaxation_and_ground_state": ["The learned potential PET-OMat, first guess at the structure, which DFT may not use (8 atoms): 11 s on 4 vCPUs (AMD EPYC).", "r²SCAN+rVV10 single point, 5 runs (8 atoms, spin-polarised): from 3.0 min (72 k-points, light settings) to 8.9 min (36 k-points) on 4 vCPUs (Intel Xeon), summing to 25 min.", "r²SCAN+rVV10 single point, 9 runs (spin-polarised): from 40 s (16 atoms, 40 k-points, light settings) to 11 min (16 atoms, 72 k-points) on 16 vCPUs, summing to 33 min.", "r²SCAN+rVV10 relaxation, 4 runs (spin-polarised): from 2.6 min to 4.5 min (both of those: 16 atoms, 36 k-points, 4 steps) on 16 vCPUs, summing to 14 min.", "r²SCAN+rVV10 relaxation (16 atoms, 72 k-points, spin-polarised, 4 steps): 9.6 min on 32 vCPUs (Intel Xeon).", "r²SCAN+rVV10 relaxation, with its SCF unconverged, 2 runs (spin-polarised): 60 s (8 atoms, 144 k-points) and 2.5 min (16 atoms, 72 k-points) on 16 vCPUs (AMD EPYC).", "r²SCAN+rVV10 single point with band energies, 5 runs (8 atoms, 144 k-points, spin-polarised): from 2.4 min to 8.2 min (both of those: bands at 162 k-points) on 16 vCPUs, summing to 22 min.", "r²SCAN+rVV10 single point with band energies (8 atoms, 50 k-points, bands at 14 k-points, spin-polarised): 6.5 min on 4 vCPUs (Intel Xeon).", "r²SCAN+rVV10+SOC single point with band energies, 2 runs (8 atoms, 50 k-points): 5.7 min (with a search for the band edges over many further k-points) and 7.2 min (bands at 14 k-points) on 16 vCPUs.", "r²SCAN+rVV10 single point with a light search for a lower state (8 atoms, 144 k-points, spin-polarised): 65 s on 16 vCPUs (Intel Xeon).", "Together these used 30 vCPU-hours."]}}